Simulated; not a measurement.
{"material": "amorphous Lu₀.₇Sn₀.₃O₁.₆₅ on GaN", "family": "amorphous insulators on GaN and silicon carbide", "design": {"channel": "GaN", "host": "Lu", "guest": "Sn", "share": 0.3, "nitrogen": 0}, "what": "one cell of amorphous Lu₀.₇Sn₀.₃O₁.₆₅", "formula": "Lu28Sn12O66", "method": "Quenched from the melt with the learned potential PET-MAD, which also gave the vibrations, and relaxed with its cell in r²SCAN (our DFT code). The gap with vibrations is from one snapshot, so its difference from the gap at rest is noisy. A gap is at Γ. It passes over one filled level for every 20 anions, and up to as many empty ones that are spread over fewer than ten atoms. The optical permittivity is from r²SCAN in VASP.", "check_against_measurements": {"summary": "Barriers for holes were compared with 18 photoemission values from three groups, mostly of simple oxides on GaN. A change of insulator within one group's values was 0.63 eV off, against 1.03 eV for predicting no change, but among the metal oxides alone it was hardly better than predicting no change. Barriers for electrons failed the same check (1.6 eV off, no better than no change), and oxynitrides, the interface's own dipole and the other properties are unchecked.", "properties": {"barrier for holes": {"bar": "missed, with an error in a change of 0.63 eV, where 0.5 was allowed and predicting no change gives 1.03", "least_change_taken_as_resolved": "0.65 eV"}}, "failed": {"barrier for electrons": "an error in a change of 1.63 eV, against a bar of 0.50 and 1.60 for predicting no change"}}, "known_limit": "Against 12 measured cases on GaN and SiC, ten of this method's conduction edges were within about 0.8 eV, as often high as low. MgO's was about 3 eV too low, and that of an oxide of Al and Ti 1.5 eV too high. So a change in the barrier for electrons between insulators was no better than predicting none.", "caveats": ["By our own rule, a cell is partly crystallised if its cations' strongest Bragg peak is over half a perfect crystal's. Glassy ones have 0.15 to 0.4 of it, and some lie between.", "The hybrid's gaps of these glasses can miss those of real films by about 2 eV either way. Silica's is 9.9 eV against a measured 8.9 (Afanas'ev and Stesmans, 2000), and MgO's barriers on GaN are 2.3 eV for holes and 0.1 for electrons, against a measured 1.2 and 2.8 (Supardan and colleagues, 2019)."], "quench_ps": 15.3, "partly_crystallised": true, "density_g_cm3": 8.493, "optical_permittivity_zz": 3.785, "gap_ev": {"r2scan": 2.803, "hse06": 3.94, "dielectric_dependent_pbe0": 4.818, "dielectric_dependent_pbe0_with_vibrations": 4.679}, "cations": {"Lu": {"anions_around": 6.321, "median_bond_angstrom": 2.241}, "Sn": {"anions_around": 5.583, "median_bond_angstrom": 2.049}}, "largest_force_left_ev_angstrom": 0.039, "structure_from_learned_potential": {"lattice_angstrom": [[11.292, 0.0, 0.0], [0.0, 11.292, 0.0], [0.0, 0.0, 11.292]], "sites_fractional": [["O", 0.6756, 0.8711, 0.9436], ["O", 0.8974, 0.2554, 0.6666], ["O", 0.9958, 0.3701, 0.1924], ["O", 0.8221, 0.4569, 0.7406], ["O", 0.3644, 0.4414, 0.7237], ["O", 0.4044, 0.2953, 0.146], ["Lu", 0.3509, 0.8481, 0.618], ["Lu", 0.3265, 0.7898, 0.3328], ["Lu", 0.5489, 0.7491, 0.8676], ["Lu", 0.8378, 0.9484, 0.8826], ["Lu", 0.0471, 0.8766, 0.3586], ["Lu", 0.386, 0.5444, 0.563], ["Lu", 0.3534, 0.6611, 0.0597], ["O", 0.2727, 0.1123, 0.2763], ["O", 0.6693, 0.8657, 0.5237], ["O", 0.4632, 0.9866, 0.5425], ["Lu", 0.5752, 0.2915, 0.4961], ["O", 0.4406, 0.8232, 0.0106], ["O", 0.2233, 0.3686, 0.3132], ["Lu", 0.1217, 0.5384, 0.2953], ["O", 0.4406, 0.723, 0.4839], ["O", 0.2556, 0.676, 0.6666], ["Sn", 0.5675, 0.1844, 0.9281], ["Lu", 0.0922, 0.2304, 0.2795], ["O", 0.0325, 0.5408, 0.8436], ["O", 0.4765, 0.8749, 0.7558], ["O", 0.7017, 0.4165, 0.2043], ["O", 0.227, 0.1827, 0.866], ["O", 0.9253, 0.7851, 0.9129], ["Sn", 0.7502, 0.2921, 0.7627], ["Sn", 0.9968, 0.3945, 0.7431], ["Lu", 0.5314, 0.4697, 0.821], ["O", 0.1356, 0.1968, 0.0836], ["Lu", 0.3355, 0.9685, 0.8849], ["O", 0.9019, 0.7651, 0.431], ["O", 0.4978, 0.5311, 0.1062], ["O", 0.2486, 0.9651, 0.7209], ["O", 0.9928, 0.0467, 0.7856], ["Lu", 0.0611, 0.7778, 0.0457], ["O", 0.3435, 0.0801, 0.0452], ["O", 0.7139, 0.9431, 0.2574], ["O", 0.0687, 0.6095, 0.1326], ["Sn", 0.0488, 0.1333, 0.9264], ["Lu", 0.821, 0.7005, 0.2766], ["O", 0.5379, 0.6166, 0.6786], ["Sn", 0.3349, 0.2621, 0.7432], ["O", 0.1597, 0.3448, 0.7004], ["Lu", 0.4095, 0.4471, 0.2593], ["O", 0.503, 0.1628, 0.3733], ["O", 0.3613, 0.2464, 0.5702], ["Lu", 0.8668, 0.1771, 0.4925], ["O", 0.7768, 0.9283, 0.7099], ["O", 0.139, 0.97, 0.9821], ["Sn", 0.847, 0.3713, 0.2931], ["O", 0.9823, 0.3009, 0.8991], ["O", 0.5985, 0.3371, 0.6816], ["O", 0.698, 0.6215, 0.4181], ["O", 0.0493, 0.0422, 0.2513], ["O", 0.4774, 0.4426, 0.4341], ["O", 0.7823, 0.6829, 0.6451], ["Lu", 0.3242, 0.0889, 0.4588], ["O", 0.3121, 0.6124, 0.2462], ["O", 0.2184, 0.4372, 0.9884], ["O", 0.659, 0.5949, 0.9017], ["O", 0.135, 0.709, 0.3927], ["O", 0.9048, 0.0712, 0.0166], ["Lu", 0.1691, 0.3361, 0.5116], ["Lu", 0.5998, 0.8775, 0.1171], ["Lu", 0.6003, 0.9949, 0.4006], ["Sn", 0.2871, 0.2767, 0.0172], ["O", 0.5923, 0.0889, 0.0707], ["O", 0.6777, 0.7035, 0.1506], ["Lu", 0.019, 0.458, 0.0279], ["Sn", 0.1974, 0.0198, 0.1434], ["O", 0.0046, 0.5226, 0.5997], ["Lu", 0.4536, 0.1229, 0.1992], ["O", 0.4637, 0.9237, 0.2693], ["Lu", 0.6033, 0.0099, 0.6808], ["O", 0.6836, 0.1215, 0.5362], ["O", 0.9355, 0.9926, 0.4993], ["O", 0.4143, 0.6067, 0.8887], ["Lu", 0.8292, 0.5256, 0.5236], ["Sn", 0.1117, 0.6594, 0.5622], ["O", 0.7012, 0.1263, 0.8172], ["Lu", 0.8669, 0.0291, 0.1919], ["O", 0.2139, 0.5211, 0.4898], ["O", 0.0315, 0.8086, 0.6264], ["O", 0.7576, 0.3564, 0.4576], ["O", 0.6621, 0.339, 0.9171], ["O", 0.9396, 0.8375, 0.2004], ["O", 0.999, 0.3144, 0.4283], ["O", 0.8464, 0.5384, 0.0224], ["Sn", 0.8531, 0.8435, 0.579], ["O", 0.1477, 0.1424, 0.5104], ["O", 0.4288, 0.3095, 0.9029], ["O", 0.2374, 0.9083, 0.4644], ["Lu", 0.8465, 0.6268, 0.8482], ["Lu", 0.0894, 0.0028, 0.6329], ["Lu", 0.2344, 0.5657, 0.832], ["O", 0.2093, 0.7099, 0.9493], ["O", 0.85, 0.1884, 0.2953], ["O", 0.2001, 0.851, 0.1986], ["Sn", 0.6741, 0.5387, 0.0781], ["O", 0.4577, 0.1104, 0.7993], ["O", 0.9105, 0.5371, 0.3435], ["Sn", 0.6143, 0.701, 0.5451]]}, "structure_after_r2scan": {"lattice_angstrom": [[11.253, -0.038, 0.214], [-0.038, 11.071, 0.313], [0.214, 0.313, 11.595]], "sites_fractional": [["O", 0.6735, 0.8759, 0.9506], ["O", 0.893, 0.26, 0.6641], ["O", 0.9913, 0.3808, 0.19], ["O", 0.8178, 0.4572, 0.7512], ["O", 0.3501, 0.4503, 0.7324], ["O", 0.3983, 0.3043, 0.1336], ["Lu", 0.3571, 0.8483, 0.6178], ["Lu", 0.3331, 0.7907, 0.3376], ["Lu", 0.5502, 0.757, 0.8797], ["Lu", 0.8357, 0.9547, 0.881], ["Lu", 0.0504, 0.8798, 0.3624], ["Lu", 0.3932, 0.5372, 0.5569], ["Lu", 0.3376, 0.6541, 0.0605], ["O", 0.2692, 0.1204, 0.2792], ["O", 0.6843, 0.8757, 0.5214], ["O", 0.4677, 0.9956, 0.5448], ["Lu", 0.5735, 0.2913, 0.4984], ["O", 0.437, 0.8191, 0.0232], ["O", 0.2194, 0.3782, 0.3122], ["Lu", 0.1204, 0.5504, 0.2882], ["O", 0.4428, 0.7237, 0.4892], ["O", 0.2554, 0.6763, 0.6585], ["Sn", 0.5632, 0.1518, 0.9202], ["Lu", 0.0931, 0.2411, 0.2727], ["O", 0.035, 0.5472, 0.8321], ["O", 0.53, 0.8147, 0.7037], ["O", 0.6968, 0.4169, 0.204], ["O", 0.222, 0.1753, 0.8665], ["O", 0.9256, 0.7875, 0.9174], ["Sn", 0.7434, 0.2894, 0.7615], ["Sn", 0.9903, 0.3983, 0.7419], ["Lu", 0.5268, 0.465, 0.8196], ["O", 0.1326, 0.2055, 0.0812], ["Lu", 0.3048, 0.9454, 0.9066], ["O", 0.9096, 0.7589, 0.4395], ["O", 0.4969, 0.5407, 0.1054], ["O", 0.2533, 0.9513, 0.7305], ["O", 0.0013, 0.0494, 0.7934], ["Lu", 0.0537, 0.7867, 0.0459], ["O", 0.3409, 0.0809, 0.0496], ["O", 0.7182, 0.9244, 0.2626], ["O", 0.1061, 0.6089, 0.1117], ["Sn", 0.0458, 0.1372, 0.9299], ["Lu", 0.7996, 0.7279, 0.2909], ["O", 0.5534, 0.5642, 0.6564], ["Sn", 0.3093, 0.2743, 0.7367], ["O", 0.1454, 0.333, 0.6906], ["Lu", 0.4092, 0.4456, 0.2586], ["O", 0.5032, 0.1725, 0.3664], ["O", 0.3643, 0.2517, 0.5761], ["Lu", 0.8671, 0.178, 0.4959], ["O", 0.7896, 0.9264, 0.7107], ["O", 0.1281, 0.976, 0.001], ["Sn", 0.8399, 0.3787, 0.2931], ["O", 0.9834, 0.3063, 0.9002], ["O", 0.5927, 0.3162, 0.6813], ["O", 0.6901, 0.6421, 0.4341], ["O", 0.0432, 0.0511, 0.2548], ["O", 0.4747, 0.439, 0.4254], ["O", 0.7826, 0.6833, 0.652], ["Lu", 0.3264, 0.0952, 0.4587], ["O", 0.3157, 0.6171, 0.2494], ["O", 0.222, 0.438, 0.9712], ["O", 0.6564, 0.5979, 0.9015], ["O", 0.1392, 0.7108, 0.3921], ["O", 0.8968, 0.0722, 0.0172], ["Lu", 0.1541, 0.3394, 0.5061], ["Lu", 0.5936, 0.8785, 0.1212], ["Lu", 0.604, 0.0005, 0.4001], ["Sn", 0.291, 0.2741, 0.0069], ["O", 0.5931, 0.0832, 0.0774], ["O", 0.6824, 0.7041, 0.1519], ["Lu", 0.0222, 0.4583, 0.0214], ["Sn", 0.1948, 0.0282, 0.1526], ["O", 0.001, 0.5155, 0.5905], ["Lu", 0.4534, 0.1312, 0.1989], ["O", 0.467, 0.9315, 0.275], ["Lu", 0.6139, 0.0021, 0.6764], ["O", 0.6843, 0.1222, 0.5294], ["O", 0.9468, 0.9945, 0.503], ["O", 0.4135, 0.6121, 0.887], ["Lu", 0.8238, 0.5363, 0.5169], ["Sn", 0.1145, 0.656, 0.5596], ["O", 0.7064, 0.1141, 0.8129], ["Lu", 0.8641, 0.0349, 0.1938], ["O", 0.2183, 0.5216, 0.4912], ["O", 0.0334, 0.7999, 0.6305], ["O", 0.7559, 0.364, 0.4575], ["O", 0.6485, 0.3196, 0.9113], ["O", 0.9467, 0.8402, 0.2049], ["O", 0.9953, 0.3144, 0.4188], ["O", 0.8491, 0.5393, 0.015], ["Sn", 0.8588, 0.8423, 0.5799], ["O", 0.1537, 0.1428, 0.523], ["O", 0.4254, 0.2789, 0.8793], ["O", 0.2457, 0.9085, 0.4704], ["Lu", 0.8484, 0.6326, 0.8429], ["Lu", 0.0942, 0.9959, 0.6435], ["Lu", 0.235, 0.5891, 0.8289], ["O", 0.2197, 0.7525, 0.9351], ["O", 0.8383, 0.1893, 0.3007], ["O", 0.2044, 0.8579, 0.2105], ["Sn", 0.676, 0.5447, 0.0783], ["O", 0.4774, 0.0297, 0.8303], ["O", 0.902, 0.5482, 0.334], ["Sn", 0.6109, 0.7132, 0.5711]]}, "run_times": ["r²SCAN and HSE06 on the channel's crystal in our DFT code (4 atoms): 11 s on 16 vCPUs (Intel Xeon).", "melt, quench and vibrations of the glass with PET-MAD, 6 runs (106 atoms): 995 to 1,423 s each on 4 vCPUs (Intel Xeon).", "r²SCAN relaxation of the glass in our DFT code, 6 runs (106 atoms): 436 to 1,672 s each on 16 vCPUs (AMD EPYC, Intel Xeon).", "levels of the glass in our DFT code, once with HSE06 and twice with dielectric-dependent PBE0, 6 runs (106 atoms): 531 to 968 s each on 16 vCPUs (AMD EPYC, Intel Xeon).", "melt and quench of the insulator on the channel with PET-MAD, 10 runs (283 atoms): 881 to 1,497 s each on 16 vCPUs (AMD EPYC).", "r²SCAN relaxation of the stack in our DFT code, 10 runs (373 atoms): 369 to 1,228 s each on 16 vCPUs (AMD EPYC, Intel Xeon)."]}